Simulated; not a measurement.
{"formula": "K2MnUTe4", "space_group": "P2/m", "property": "band gap", "method": {"name": "HSE06, without phonons or spin–orbit coupling", "program": "dft", "known_error": "We have no test on such magnets, and in our tests on four magnetic dioxides of actinides HSE06 missed the measured gap by 0.3 eV on average."}, "notes": ["The least direct gap is taken within one spin.", "HSE06 can hold up moments and open a false gap in a compound that is really a metal, as many with one d electron or a mixed valence are.", "HSE06 with spin–orbit coupling isn't set up here for magnets.", "Spin–orbit coupling, which is left out, splits a partly filled f shell, and may change this gap markedly.", "Coordinates of k are in the reciprocal axes of the conventional cell.", "The remaining notes are on the crystal's structure and ground state.", "A partly filled 5f shell has several states in r²SCAN, and a calculation can end in one that is up to 0.1 eV per atom above the lowest, with another gap and another ranking of the magnetic orders. In our tests, r²SCAN's volumes for metals with moments on uranium ran from 4% too small to 7% too large.", "DFT can miss strong correlation in the 5f bands of uranium, so the real states at the Fermi level may be quite different.", "r²SCAN+rVV10 can give a metal moments that are too large, or that the real one lacks, and can choose the wrong order."], "caution": "The crystal's structure or ground state is in some doubt; see the notes after the results.", "values": {"band_gap_eV": 1.16, "gap_type": "indirect", "valence_top_at": "zone-boundary point k = (0.5, 0, 0)", "conduction_bottom_at": "zone-boundary point k = (0, 0.5, 0.5)", "least_direct_gap_eV": 1.38, "least_direct_gap_at": "zone-boundary point k = (0.5, 0, −0.5)", "band_gap_with_spin_orbit_eV": null}, "structure": {"cell": {"a": 7.558, "b": 4.415, "c": 8.49, "beta": 107.89}, "sites": [["K", "1a", 0, 0, 0], ["K", "1e", 0.5, 0.5, 0], ["Mn", "1f", 0, 0.5, 0.5], ["U", "1g", 0.5, 0, 0.5], ["Te", "2m", 0.2232, 0, 0.6971], ["Te", "2n", 0.258, 0.5, 0.2885]], "relaxed_in": "r²SCAN+rVV10", "starting_structure": "a calculated one from the Alexandria database"}, "ground_state": {"method": "r²SCAN+rVV10", "program": "dft", "energy_above_hull_meV_per_atom": 45, "band_gap_eV": 0.0, "band_gap_with_spin_orbit_eV": 0.0, "magnetic_order": "ferromagnetic", "kind_of_order_is_decided_in_this_method": false}, "notes_on_the_results": {"notes": ["Both edges belong to the majority spin.", "The structure was relaxed as a metal's, since r²SCAN+rVV10 leaves it no gap.", "The remaining notes are on the crystal's structure and ground state.", "The ground state's moments on uranium are the spins alone, without the orbital moments that spin–orbit coupling brings. The real moments on uranium, and their order, may be quite different, and in many such metals they vanish.", "The magnetic order is undecided, since the lowest states are too close to rank with confidence."]}, "run_times": {"this_property": ["HSE06 single point with band energies, 2 runs (8 atoms, 54 k-points, bands at 12 k-points, spin-polarised): 15 min to 1.9 h each on 16 vCPUs (Intel Xeon).", "PBEsol+U single point, 2 runs (8 atoms, 12 k-points, spin-polarised): 19 to 39 s each on 4 vCPUs (Intel Xeon).", "PBEsol+U search for the lowest filling of the orbitals (8 atoms, 12 k-points, spin-polarised, light settings): 2.7 min on 4 vCPUs (Intel Xeon).", "Together these used 35 vCPU-hours."]}}